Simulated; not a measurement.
{"formula": "Ce3N4", "space_group": "R-3m", "property": "Bader charges", "method": {"name": "r²SCAN, with Bader's analysis of the density", "program": "our DFT code", "known_error": "In our tests on over 100 crystals, our DFT code's and VASP's mean charges of an element differed by 0.01 e in the median, and by about 0.3 e at most, in perchlorates, where our DFT code's match a calculation with all the electrons."}, "notes": ["Sites are numbered by element in the order of the structure's list, and are given only where an element's atoms differ by 0.05 e or more.", "A Bader charge is not an oxidation state: in a salt it's usually smaller, and in an alloy it also counts how the atoms share the space.", "Our own script averages the atoms' charges, and gives any maximum of the density on a bond between two like atoms of a non-metal or metalloid to those atoms.", "The remaining notes are on the crystal's structure and ground state.", "The gap in r²SCAN is typically 20 to 30% too narrow, by our tests."], "structure": {"cell": {"a": 3.749, "c": 26.481}, "sites": [["Ce", "3a", 0, 0, 0], ["Ce", "6c", 0, 0, 0.2225], ["N", "6c", 0, 0, 0.1319], ["N", "6c", 0, 0, 0.3772]], "relaxed_in": "r²SCAN", "starting_structure": "a calculated one, made by putting other elements into a structure from the Materials Project or the Crystallography Open Database and relaxing it with the learned potential PET-OMat"}, "values": {"mean_charges_e": {"Ce": 2.02, "N": -1.51}, "charges_of_unlike_sites_e": {"N1": -1.46, "N2": -1.57}, "mean_basin_volumes_Å3": {"Ce": 16.8, "N": 14.2}}, "ground_state": {"method": "r²SCAN", "program": "our DFT code", "energy_above_hull_meV_per_atom": 0, "magnetic_order": "none"}, "run_times": {"this_property": ["Our DFT code, r²SCAN single point with Bader charges (7 atoms, 432 k-points): 15 s on 4 vCPUs (AMD EPYC)."]}}